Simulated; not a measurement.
{"formula": "MgGaMoO4", "space_group": "Imma", "property": "phonon spectrum", "method": {"name": "harmonic phonons by finite displacements in r²SCAN+U", "program": "The DFT code for the forces and phonopy 4.13 for the interpolation, with our own scripts for the force constants and sums", "known_error": "In our tests of r²SCAN on magnetic insulators, mostly with a U, the highest optical frequency at Γ, without any longitudinal shift, was typically 1% from the measured one and at worst 35% (17 crystals), and the entropy, which lacks the spins' part, up to 22% too low (4)."}, "notes": ["The force constants are from frozen waves at 6 distinct wavevectors, on a superlattice that is at least 11 Å across.", "Its magnetic state has less symmetry than its space group, as has any distortion that comes with it, which can split modes, and where it makes two kinds of one named point, the softer is listed.", "The LO–TO splitting is from Born charges and ε∞ found by perturbation theory with PBEsol+U, on the crystal as relaxed in PBEsol+U, with a U of 4.38 eV on Mo, so the longitudinal modes and the highest frequency are less sure than the rest.", "The optical frequencies at Γ are without the shift of the longitudinal modes.", "The sums over the modes are given whether or not the crystal survives to each temperature, and leave out anharmonicity, thermal expansion and the spins' part.", "An instability between the calculated wavevectors could be missed, as could a weak one to a uniform strain.", "The Debye temperature is that of a Debye spectrum with the same mean frequency, and can lie far from the usual one, which rests on the sound waves.", "The dispersion's lines are in the reciprocal axes of the conventional cell, and run from Γ up to the wave that doubles the primitive cell. A point with * is interpolated, which is least sure for the lowest branches, and can make a real mode imaginary. At ζ = 0 the longitudinal modes have their shift for that direction. The moments make some equivalent directions unlike. Each line is only one of those, and its indices don't say which.", "Wavevectors q are in the reciprocal axes of the conventional cell.", "The remaining notes are on the crystal's structure and ground state.", "The gap in r²SCAN+U may be too narrow, but a U on Mo or W can also open a gap in a crystal that is really a metal.", "r²SCAN+U can choose the wrong magnetic order, or give one to a crystal that really has none."], "caution": "The crystal's structure or ground state is in some doubt; see the notes after the results.", "structure": {"cell": {"a": 5.904, "b": 6.056, "c": 8.593}, "sites": [["Mg", "4a", 0, 0, 0], ["Ga", "4e", 0, 0.25, 0.62], ["Mo", "4c", 0.25, 0.25, 0.25], ["O", "8h", 0, 0.004, 0.7541], ["O", "8i", 0.2413, 0.25, 0.0038]], "relaxed_in": "r²SCAN+U (U = 2.7 eV on Mo)", "starting_structure": "a calculated one from the Alexandria database"}, "values": {"has_imaginary_modes": false, "highest_frequency_cm-1": 733, "optical_frequencies_at_gamma_cm-1": [140, 171, 184, 185, 186, 188, 203, 206, 233, 258, 295, 302, 333, 341, 359, 374, 383, 407, 418, 420, 420, 423, 441, 444, 446, 451, 463, 468, 494, 505, 506, 590, 596, 604, 606, 620, 634, 672, 715], "highest_longitudinal_frequency_at_gamma_cm-1": 732, "frequencies_at_zone_boundary_cm-1": {"q = (0, 1/2, 1/2)": [103, 105, 116, 138, 153, 164, 179, 198, 209, 220, 223, 273, 281, 304, 327, 328, 349, 361, 369, 372, 386, 391, 400, 407, 422, 427, 439, 453, 463, 491, 504, 506, 506, 515, 578, 588, 612, 620, 624, 668, 722, 731], "q = (1/2, 0, 1/2)": [108, 116, 123, 127, 172, 181, 188, 196, 200, 208, 220, 259, 269, 290, 305, 319, 345, 350, 369, 381, 389, 414, 420, 426, 428, 432, 441, 458, 464, 467, 480, 494, 533, 547, 600, 600, 601, 606, 656, 670, 682, 712], "q = (1/2, 1/2, 0)": [122, 122, 149, 149, 176, 176, 190, 190, 221, 221, 236, 237, 286, 286, 326, 326, 351, 351, 373, 374, 402, 402, 408, 409, 435, 435, 443, 443, 457, 457, 506, 506, 525, 525, 592, 592, 605, 605, 664, 664, 694, 694], "q = (0, 0, 1)": [122, 140, 141, 170, 174, 176, 195, 199, 203, 217, 219, 233, 271, 285, 301, 313, 318, 355, 387, 391, 406, 410, 416, 424, 426, 436, 442, 443, 445, 455, 479, 528, 532, 542, 578, 593, 601, 619, 620, 685, 698, 724]}, "dispersion_cm-1": {"(ζ, 0, 0)": {"ζ = 0": [0, 0, 0, 140, 171, 184, 185, 188, 189, 203, 206, 233, 258, 295, 302, 333, 341, 359, 374, 389, 407, 418, 419, 420, 423, 441, 445, 446, 463, 468, 494, 505, 506, 533, 596, 604, 606, 621, 634, 672, 677, 715], "ζ = 1/2*": [108, 114, 142, 154, 159, 174, 178, 190, 190, 221, 224, 240, 253, 315, 319, 332, 338, 341, 365, 388, 392, 406, 414, 420, 426, 445, 445, 453, 458, 468, 477, 514, 519, 550, 598, 601, 603, 603, 660, 661, 689, 706], "ζ = 1": [122, 140, 141, 170, 174, 176, 195, 199, 203, 217, 219, 233, 271, 285, 301, 313, 318, 355, 387, 391, 406, 410, 416, 424, 426, 436, 442, 443, 445, 455, 479, 528, 532, 542, 578, 593, 601, 619, 620, 685, 698, 724]}, "(0, ζ, 0)": {"ζ = 0": [0, 0, 0, 140, 171, 184, 186, 186, 188, 203, 206, 246, 258, 295, 302, 333, 341, 359, 374, 383, 407, 419, 420, 422, 441, 444, 446, 451, 463, 468, 479, 494, 505, 506, 590, 596, 606, 621, 634, 672, 715, 729], "ζ = 1/2*": [101, 111, 124, 150, 168, 171, 186, 188, 196, 198, 224, 264, 295, 296, 336, 340, 348, 351, 370, 374, 380, 388, 413, 413, 418, 430, 444, 454, 462, 481, 489, 508, 518, 518, 578, 583, 608, 623, 628, 672, 714, 732], "ζ = 1": [122, 140, 141, 170, 174, 176, 195, 199, 203, 217, 219, 233, 271, 285, 301, 313, 318, 355, 387, 391, 406, 410, 416, 424, 426, 436, 442, 443, 445, 455, 479, 528, 532, 542, 578, 593, 601, 619, 620, 685, 698, 724]}, "(0, 0, ζ)": {"ζ = 0": [0, 0, 0, 143, 171, 184, 185, 186, 188, 203, 206, 233, 260, 295, 302, 333, 342, 359, 374, 383, 407, 418, 420, 423, 435, 441, 444, 451, 463, 468, 480, 505, 506, 529, 590, 596, 604, 621, 634, 663, 715, 732], "ζ = 1/2*": [76, 77, 135, 158, 166, 181, 186, 187, 197, 199, 200, 247, 258, 290, 307, 333, 334, 357, 375, 380, 411, 416, 417, 423, 424, 438, 442, 451, 455, 462, 478, 520, 523, 526, 590, 594, 603, 622, 625, 668, 711, 730], "ζ = 1": [122, 140, 141, 170, 174, 176, 195, 199, 203, 217, 219, 233, 271, 285, 301, 313, 318, 355, 387, 391, 406, 410, 416, 424, 426, 436, 442, 443, 445, 455, 479, 528, 532, 542, 578, 593, 601, 619, 620, 685, 698, 724]}}, "density_of_states": {"bin_width_cm-1": 40, "percent_of_modes": [0, 1, 3, 6, 11, 6, 4, 4, 8, 7, 12, 10, 6, 4, 5, 6, 4, 4, 1]}, "mean_frequency_cm-1": 387, "mean_frequency_by_element_cm-1": {"Mg": 336, "Ga": 247, "Mo": 234, "O": 473}, "debye_temperature_of_the_mean_frequency_K": 742, "widest_gap_cm-1": 27, "branch_groups": [{"branches": 34, "range_cm-1": [0, 551], "kinetic_energy_percent": {"O": 49, "Mg": 17, "Mo": 17, "Ga": 17}}, {"branches": 8, "range_cm-1": [578, 733], "kinetic_energy_percent": {"O": 92}}], "zero_point_energy_meV_per_atom": 71.9, "vibrational_free_energy_meV_per_atom": {"50 K": 72, "100 K": 71, "200 K": 65, "298 K": 52, "600 K": -24, "1000 K": -179}, "vibrational_entropy_J_per_K_mol_atoms": {"50 K": 0.5, "100 K": 2.9, "200 K": 9.6, "298 K": 16.1, "600 K": 30.9, "1000 K": 43.0}, "isochoric_heat_capacity_J_per_K_mol_atoms": {"50 K": 1.5, "100 K": 5.9, "200 K": 13.9, "298 K": 18.5, "600 K": 23.0, "1000 K": 24.2}, "isochoric_specific_heat_at_298_K_J_per_g_K": 0.509, "mean_on_site_force_constant_N_per_m": {"Mg": 177, "Ga": 323, "Mo": 400, "O": 230}, "rms_displacement_along_one_axis_at_298_K_Å": {"Mg": 0.07, "Ga": 0.06, "Mo": 0.056, "O": 0.069}, "rms_displacement_along_one_axis_at_0_K_Å": {"Mg": 0.049, "Ga": 0.035, "Mo": 0.031, "O": 0.051}, "rms_displacement_by_axis_at_298_K_Å": {"Mg": {"a": 0.071, "b": 0.068, "c": 0.07}, "Ga": {"a": 0.061, "b": 0.06, "c": 0.059}, "Mo": {"a": 0.06, "b": 0.054, "c": 0.053}, "O": {"a": 0.068, "b": 0.071, "c": 0.068}}}, "ground_state": {"method": "r²SCAN+U", "program": "dft", "energy_above_hull_meV_per_atom": 0, "magnetic_order": "antiferromagnetic"}, "notes_on_the_results": {"notes": ["The zone's boundary is listed only where a wave doubles the cell. The softest mode there has 49% of its kinetic energy on Mo, 31% on Ga and 18% on O.", "The forces are those of its calculated antiferromagnetic order at 0 K.", "The remaining notes are on the crystal's structure and ground state.", "A U works against bonds between atoms of Mo or W, and favours moments in their place. In this crystal, atoms of Mo or W have moments, and their polyhedra share edges or faces. Not all such neighbours really bond. But if these do, their moments, their couplings and the gap may be false, and a form with shorter bonds may be more stable. An oxide may also seem much more stable than it is: of 36 with such moments, the U lowered the energy above the hull in 28, and by over 100 meV per atom in 11."]}, "run_times": {"this_property": ["r²SCAN+U single point, 121 runs (spin-polarised): from 12 s (28 atoms, 64 k-points) to 78 s (56 atoms, 32 k-points) on 16 vCPUs, summing to 61 min.", "PBEsol+U single point (28 atoms, 32 k-points, spin-polarised): 31 s on 4 vCPUs (Intel Xeon).", "PBEsol+U single point (28 atoms, 120 k-points, spin-polarised): 13 s on 16 vCPUs (AMD EPYC).", "PBEsol+U relaxation (28 atoms, 32 k-points, spin-polarised, 5 steps): 13 s on 16 vCPUs (AMD EPYC).", "PBEsol+U single point with band energies, 3 runs (28 atoms, 120 k-points, spin-polarised): from 14 s (bands at 30 k-points) to 57 s (bands at 80 k-points) on 16 vCPUs, summing to 87 s.", "PBEsol+U DFPT permittivity and Born charges with their ground state (28 atoms, 64 k-points, further k-points of its own for the field's response, spin-polarised): 55 s on 16 vCPUs (AMD EPYC).", "phonopy, phonon spectrum and thermal properties from given force constants (14 atoms): 9 s on 4 vCPUs (AMD EPYC).", "phonopy, phonon density of states from given force constants (14 atoms): 5 s on 4 vCPUs (AMD EPYC).", "phonopy, phonon dispersion from given force constants (14 atoms): 1 s on 4 vCPUs (AMD EPYC).", "Together these used 17 vCPU-hours."]}}